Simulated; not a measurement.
{"material": "amorphous SiO₂/largely crystalline HfO₂ with an oxide layer of 75% Zr and 25% Sr", "family": "dipole layers between amorphous silica and largely crystalline hafnia", "design": {"dopant": "Sr", "codopant": "Zr", "share": 75}, "added_cations_1e14_per_cm2": {"Sr": 1.81, "Zr": 5.44}, "method": "Learned potentials made this structure. NEP89 quenched the two films, and PET-MAD relaxed them, and then, with every mass set to 25 u, melted the middle of the stack at 5000 K, held it at 3200 K for 4.5 ps, cooled it to 1400 K in 9 ps and then to 100 K, and relaxed it. r²SCAN at 500 eV (PAW, Γ point, dipole correction) then relaxed it for up to 12 steps, towards 0.12 eV/Å. Atoms tagged 0 stayed where the potentials put them, and those tagged 2 moved as one body. The undoped stacks' and crystalline oxides' values were calculated beforehand in the DFT code, with the same PAW files. A threshold shift is the vacuum step of a blank, which is the same stack with a layer of HfO₂, less this stack's.", "check_against_measurements": "This method missed its check: for six elements, differences between mean shifts were 0.32 V off, where 0.25 was allowed and predicting no change gives 0.44. That supports a large change's direction, and not its size. The other quantities are unchecked. Measured with Sr alone, in other stacks: the most negative of five caps of unknown dose (Kirsch et al., Applied Physics Letters, 2008), whose shifts were 0.25 to 0.6 V in size (Sivasubramani et al., VLSI Symposium 2007). No measured shift was compared for Zr.", "limits": "There is no silicon channel, gate metal or fixed charge, and the layer was put at the interface by hand. The potentials have no explicit long-range electrostatics. PET-MAD's energies favour large dipoles more than r²SCAN's do, so it probably exaggerates differences between layers. The slab's free faces can set its gap. The melt's height is fixed by an assumed volume for each oxide, which the added thickness mostly repeats.", "note": "This is one small glass. Its step scatters from glass to glass by 0.6 to 1.2 V, depending on the layer, so only the mean of many is a prediction. A state's shares are as the DFT code divides it among the atoms, and another division would give other shares.", "zero_of_the_shifts": "The blank only adds HfO₂ to HfO₂, which should shift nothing, yet its vacuum step lies 0.26 ± 0.05 V from that of the stack with no layer, for an unknown cause. So the zero of these shifts is unsure by about that much, and those from the blank were mostly more negative than the measured ones.", "threshold_shift_of_all_cells_V": {"mean": -0.429, "standard_error": 0.064, "cells": 127, "mean_from_the_stack_with_no_layer": -0.161}, "r2SCAN": {"vacuum_step_hafnia_less_silica_eV": -0.736, "slab_gap_eV": 4.204, "highest_filled_state_shares": {"O": 0.95, "Si": 0.0, "Hf": 0.03, "Sr": 0.0, "Zr": 0.01}, "lowest_empty_state_shares": {"O": 0.41, "Si": 0.01, "Hf": 0.11, "Sr": 0.02, "Zr": 0.45}, "threshold_shift_V": -0.852, "largest_force_left_eV_per_angstrom": 0.102, "dopants": {"Sr": {"effective_coordination_number": 5.42, "oxygen_bond_angstrom": 2.49, "share_of_its_oxygens_on_Si": 0.75, "share_of_its_oxygens_on_Hf": 0.25}, "Zr": {"effective_coordination_number": 5.35, "oxygen_bond_angstrom": 2.085, "share_of_its_oxygens_on_Si": 0.29, "share_of_its_oxygens_on_Hf": 0.71}}, "Si_O_Si_bridges": 43, "oxygens_on_one_Si": 10, "O_O_bonds": 0}, "structure_from_the_learned_potentials": {"cell_angstrom": [10.5, 10.5, 29.0], "elements": "O Si O O Si O O O O O O O Si Si O O Si Si O O Si O O O O O O Si Si O Si Si O Si Si Si O Si O O O Si Si O O O O O Si Si O O Si Si O O O O O O Si O O O O Si O O O O Si O O O O Hf O O Hf O O O O O O O Hf O O O O O O Hf O O O O Hf O O O Hf Hf O O Hf Hf O O O O O O O O Hf O Hf O Hf Hf O Hf O Hf O Hf O Hf Hf O Hf O O Hf O Hf Hf O O Hf O Hf O O Sr O O Zr O O O Zr O Zr O O Zr Zr Sr O O Zr O O", "tags": "1110101000100111000001001001111110110001010111110001001000010100101100101222221122111122212121221122121111222111111212221222212121112121222112111111111111111111111111", "positions_angstrom": [[1.539, 5.991, 9.564], [4.275, 2.393, 13.021], [0.357, 3.635, 12.324], [10.174, 3.996, 5.142], [9.13, 0.919, 10.768], [6.128, 1.006, 5.62], [5.59, 1.556, 10.051], [4.032, 7.667, 8.244], [0.287, 7.834, 7.458], [8.171, 8.088, 7.808], [6.236, 10.394, 11.998], [9.475, 1.37, 5.534], [5.433, 10.312, 6.515], [2.722, 4.79, 9.353], [10.154, 8.221, 9.656], [0.038, 1.675, 10.48], [9.619, 8.668, 8.208], [2.504, 10.096, 6.776], [2.319, 4.42, 5.521], [2.261, 8.677, 5.974], [0.765, 8.012, 5.914], [7.037, 6.901, 9.921], [1.303, 0.606, 6.403], [10.314, 9.224, 5.303], [9.429, 9.961, 11.46], [5.412, 8.695, 6.197], [7.575, 3.194, 5.444], [0.97, 7.366, 10.277], [5.014, 0.36, 11.08], [3.983, 5.309, 10.239], [7.337, 6.541, 11.513], [0.157, 7.756, 14.884], [10.017, 4.098, 9.77], [4.936, 7.294, 6.94], [4.292, 5.434, 11.867], [0.508, 3.239, 10.75], [6.409, 2.52, 7.747], [6.594, 1.3, 8.808], [6.242, 6.45, 7.387], [1.995, 3.499, 10.06], [8.523, 5.543, 8.366], [9.572, 8.464, 12.181], [10.264, 0.127, 6.187], [8.083, 1.034, 9.46], [0.265, 7.388, 11.743], [3.925, 1.185, 11.957], [8.241, 5.281, 11.849], [5.801, 6.101, 11.986], [9.132, 2.937, 5.851], [0.816, 5.0, 5.775], [6.099, 10.469, 7.997], [2.33, 8.237, 10.334], [6.217, 2.586, 6.121], [9.75, 4.507, 8.24], [7.497, 9.805, 14.58], [9.269, 3.171, 7.455], [0.504, 5.069, 7.373], [4.152, 6.164, 6.063], [0.719, 6.55, 5.21], [4.462, 9.633, 10.181], [3.755, 4.588, 6.294], [3.239, 6.072, 12.817], [2.544, 9.824, 8.368], [3.454, 4.271, 7.857], [10.026, 8.714, 13.73], [7.463, 6.754, 8.379], [4.519, 3.807, 12.22], [8.323, 1.756, 11.883], [3.888, 0.28, 6.374], [4.923, 3.544, 5.795], [3.403, 8.803, 9.285], [9.679, 10.195, 7.65], [3.932, 0.649, 20.127], [2.765, 2.431, 21.838], [0.039, 2.423, 22.032], [4.169, 7.673, 22.328], [2.797, 0.674, 23.789], [8.049, 0.675, 23.789], [8.069, 2.623, 16.324], [1.35, 6.101, 17.617], [0.033, 5.92, 22.037], [8.043, 4.174, 23.803], [3.883, 4.211, 20.089], [6.657, 0.419, 19.663], [3.978, 7.731, 20.214], [1.338, 4.297, 19.573], [9.416, 4.17, 22.328], [2.793, 4.172, 23.798], [0.358, 0.668, 23.847], [8.574, 2.598, 14.367], [2.757, 5.917, 21.84], [6.475, 3.757, 16.469], [8.007, 5.918, 21.842], [0.258, 4.386, 17.592], [8.016, 2.434, 21.842], [0.04, 9.418, 22.029], [4.04, 9.302, 18.111], [9.285, 7.679, 20.117], [1.507, 2.422, 23.42], [8.046, 7.671, 23.793], [9.298, 4.273, 16.18], [5.605, 7.678, 23.858], [2.811, 2.418, 16.113], [2.53, 2.54, 19.668], [1.428, 0.735, 19.613], [8.702, 4.139, 20.233], [4.169, 4.174, 22.327], [6.758, 2.426, 23.425], [5.286, 9.422, 22.036], [1.343, 2.587, 17.795], [1.47, 7.659, 19.788], [6.869, 0.913, 16.875], [9.443, 5.902, 18.32], [9.15, 0.654, 20.238], [3.165, 2.445, 14.147], [0.355, 7.671, 23.852], [8.033, 5.992, 19.747], [5.609, 0.674, 23.85], [9.421, 7.669, 22.325], [5.602, 4.174, 23.856], [7.936, 9.401, 19.75], [4.175, 0.676, 22.324], [2.794, 7.671, 23.795], [6.753, 5.923, 23.428], [5.29, 2.426, 22.035], [0.177, 0.779, 17.862], [5.282, 5.926, 22.041], [2.632, 9.502, 19.725], [2.764, 9.421, 21.839], [2.601, 5.918, 19.594], [0.023, 7.658, 18.332], [1.411, 9.331, 17.925], [1.506, 9.418, 23.42], [3.774, 4.146, 16.354], [8.016, 9.421, 21.84], [7.959, 2.265, 19.773], [0.352, 4.17, 23.854], [9.426, 0.67, 22.322], [6.756, 9.423, 23.422], [6.746, 7.721, 20.161], [6.458, 5.774, 18.535], [1.502, 5.918, 23.424], [6.808, 8.834, 17.823], [5.376, 7.589, 18.721], [1.163, 3.78, 15.494], [9.777, 8.062, 16.245], [6.851, 3.57, 11.285], [1.47, 0.679, 16.202], [5.798, 2.119, 13.567], [5.15, 4.231, 17.85], [8.063, 7.866, 12.124], [9.242, 2.472, 18.16], [4.014, 6.162, 18.116], [10.14, 4.141, 14.213], [9.355, 0.741, 16.293], [5.291, 0.832, 18.178], [9.381, 9.525, 18.283], [6.237, 2.742, 18.886], [7.308, 0.867, 13.405], [2.686, 9.661, 16.382], [2.682, 5.831, 15.049], [4.056, 0.632, 16.237], [1.738, 8.212, 15.223], [8.134, 9.675, 16.407], [0.145, 6.166, 14.473], [3.858, 2.35, 18.097]]}, "structure_after_r2SCAN": {"cell_angstrom": [10.5, 10.5, 29.0], "elements": "O Si O O Si O O O O O O O Si Si O O Si Si O O Si O O O O O O Si Si O Si Si O Si Si Si O Si O O O Si Si O O O O O Si Si O O Si Si O O O O O O Si O O O O Si O O O O Si O O O O Hf O O Hf O O O O O O O Hf O O O O O O Hf O O O O Hf O O O Hf Hf O O Hf Hf O O O O O O O O Hf O Hf O Hf Hf O Hf O Hf O Hf O Hf Hf O Hf O O Hf O Hf Hf O O Hf O Hf O O Sr O O Zr O O O Zr O Zr O O Zr Zr Sr O O Zr O O", "tags": "1110101000100111000001001001111110110001010111110001001000010100101100101222221122111122212121221122121111222111111212221222212121112121222112111111111111111111111111", "positions_angstrom": [[1.569, 5.973, 9.568], [4.065, 2.405, 12.935], [0.213, 3.77, 12.274], [10.174, 3.996, 5.142], [9.136, 0.945, 10.695], [6.128, 1.006, 5.62], [5.583, 1.579, 10.041], [4.032, 7.667, 8.244], [0.287, 7.834, 7.458], [8.171, 8.088, 7.808], [6.105, 10.399, 11.96], [9.475, 1.37, 5.534], [5.433, 10.312, 6.515], [2.747, 4.779, 9.347], [10.108, 8.049, 9.624], [0.028, 1.746, 10.486], [9.619, 8.668, 8.208], [2.504, 10.096, 6.776], [2.319, 4.42, 5.521], [2.261, 8.677, 5.974], [0.765, 8.012, 5.914], [7.066, 6.774, 9.942], [1.303, 0.606, 6.403], [10.314, 9.224, 5.303], [9.486, 9.921, 11.077], [5.412, 8.695, 6.197], [7.575, 3.194, 5.444], [0.981, 7.331, 10.275], [4.92, 0.401, 11.019], [4.038, 5.301, 10.177], [7.349, 6.543, 11.548], [-0.24, 8.078, 14.709], [10.007, 4.149, 9.774], [4.936, 7.294, 6.94], [4.301, 5.431, 11.802], [0.494, 3.298, 10.756], [6.409, 2.52, 7.747], [6.594, 1.3, 8.808], [6.242, 6.45, 7.387], [1.999, 3.519, 10.094], [8.523, 5.543, 8.366], [9.55, 8.557, 11.978], [10.264, 0.127, 6.187], [8.095, 1.123, 9.411], [0.284, 7.452, 11.754], [3.774, 1.214, 11.83], [8.297, 5.365, 12.159], [5.851, 6.009, 11.992], [9.132, 2.937, 5.851], [0.816, 5.0, 5.775], [6.099, 10.469, 7.997], [2.306, 8.242, 10.312], [6.217, 2.586, 6.121], [9.75, 4.507, 8.24], [7.042, 9.665, 14.416], [9.269, 3.171, 7.455], [0.504, 5.069, 7.373], [4.152, 6.164, 6.063], [0.719, 6.55, 5.21], [4.443, 9.638, 10.139], [3.755, 4.588, 6.294], [3.234, 6.187, 12.635], [2.544, 9.824, 8.368], [3.454, 4.271, 7.857], [9.805, 9.069, 13.499], [7.463, 6.754, 8.379], [4.478, 3.816, 12.187], [8.311, 1.569, 11.918], [3.888, 0.28, 6.374], [4.923, 3.544, 5.795], [3.387, 8.794, 9.27], [9.679, 10.195, 7.65], [3.336, 0.985, 19.811], [2.15, 2.755, 21.531], [-0.576, 2.746, 21.726], [3.554, 7.996, 22.021], [2.182, 0.998, 23.482], [7.434, 0.998, 23.482], [7.489, 2.956, 15.968], [0.807, 6.438, 17.358], [-0.582, 6.243, 21.73], [7.428, 4.497, 23.497], [3.29, 4.536, 19.787], [6.08, 0.729, 19.336], [3.385, 8.04, 19.917], [0.756, 4.616, 19.254], [8.801, 4.493, 22.021], [2.178, 4.495, 23.492], [-0.256, 0.992, 23.541], [7.996, 3.011, 13.988], [2.142, 6.241, 21.534], [5.936, 4.096, 16.187], [7.392, 6.241, 21.536], [-0.278, 4.728, 17.242], [7.401, 2.757, 21.536], [-0.575, 9.741, 21.722], [3.499, 9.613, 17.84], [8.699, 8.002, 19.804], [0.892, 2.746, 23.113], [7.431, 7.994, 23.486], [8.769, 4.566, 15.835], [4.99, 8.001, 23.551], [2.241, 2.767, 15.801], [1.92, 2.863, 19.359], [0.836, 1.058, 19.26], [8.131, 4.448, 19.906], [3.554, 4.497, 22.021], [6.143, 2.749, 23.118], [4.671, 9.746, 21.729], [0.736, 2.908, 17.482], [0.896, 7.99, 19.514], [6.344, 1.189, 16.559], [8.881, 6.227, 17.995], [8.54, 0.978, 19.955], [2.815, 2.592, 13.885], [-0.26, 7.994, 23.546], [7.472, 6.302, 19.433], [4.994, 0.997, 23.544], [8.806, 7.992, 22.018], [4.987, 4.497, 23.55], [7.349, 9.716, 19.471], [3.56, 0.999, 22.017], [2.179, 7.994, 23.488], [6.138, 6.246, 23.121], [4.675, 2.75, 21.728], [-0.375, 1.107, 17.476], [4.668, 6.249, 21.735], [2.054, 9.827, 19.418], [2.149, 9.744, 21.533], [2.022, 6.237, 19.286], [-0.522, 7.978, 18.063], [0.873, 9.653, 17.619], [0.891, 9.742, 23.113], [3.264, 4.46, 16.026], [7.401, 9.744, 21.534], [7.376, 2.573, 19.452], [-0.263, 4.493, 23.547], [8.811, 0.993, 22.016], [6.141, 9.746, 23.115], [6.158, 8.023, 19.907], [5.892, 6.083, 18.253], [0.887, 6.241, 23.117], [6.276, 9.091, 17.594], [4.806, 7.888, 18.464], [0.672, 4.123, 15.211], [9.339, 8.41, 16.012], [6.877, 3.522, 11.673], [0.953, 0.985, 15.881], [5.52, 2.008, 13.577], [4.575, 4.561, 17.557], [8.052, 7.927, 11.982], [8.624, 2.733, 17.802], [3.45, 6.47, 17.823], [9.572, 4.533, 13.854], [8.784, 1.024, 15.837], [4.698, 1.192, 17.879], [8.84, 9.89, 18.011], [5.632, 3.044, 18.582], [7.114, 0.814, 13.392], [2.201, 9.977, 16.116], [2.204, 6.102, 14.698], [3.552, 0.957, 16.009], [1.352, 8.457, 15.016], [7.583, 9.935, 16.245], [-0.323, 6.51, 14.291], [3.244, 2.708, 17.791]]}, "run_times": ["melt and quench of 2 cells with the learned potential PET-MAD, 64 runs (166 atoms): 2,000 to 5,212 s each on 4 vCPUs (AMD EPYC, Intel Xeon).", "r²SCAN relaxation, 128 runs (166 atoms): 101 to 847 s each on 16 vCPUs (AMD EPYC, Intel Xeon).", "HSE06 single point, 4 runs (166 atoms): 490 to 643 s each on 16 vCPUs (AMD EPYC)."]}